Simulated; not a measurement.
{"formula": "Y2NiTiO6", "space_group": "P2_1/c", "property": "lattice thermal conductivity", "of": {"temperature_K": 300}, "method": {"name": "the phonons' Boltzmann equation with three-phonon, four-phonon and isotope scattering but none by spins, and wave-like tunnelling between branches, on forces from r²SCAN+U", "program": "The DFT code, phono3py 4.13 and FourPhonon 1.3, with our own scripts for the force constants", "known_error": "In our test of r²SCAN near 300 K on 44 crystals that are bonded in three dimensions, it lay typically 13% above single crystals' measured values and 50% above polycrystals', and one in ten was off by a factor of 2. None of those was a metal or a magnet, or held hydrogen."}, "notes": ["The crystal is taken as perfectly ordered, and any mixing of its elements on one kind of site, as in a solid solution, would usually lower the conductivity, and greatly if their masses differ widely.", "The conductivity is a mean over directions, for the perfect lattice as it is at 0 K, whether or not that survives to this temperature.", "The force constants were fitted to the forces in 36 randomly displaced supercells, with Born charges found by perturbation theory with PBEsol+U, on the crystal as relaxed in that, with a U of 6.2 eV on Ni.", "The forces are those of the antiferromagnetic state that was calculated, at 0 K. Heat that the spins carry is left out, and so is their scattering of phonons. That scattering would lower the lattice's part, above all where the spins are disordered. In our test at 300 K, MnF₂, MnO and MnTe, and NiO and Fe₂O₃ with a U, came out at 0.7 to 1.4 times their measured conductivities, but Cr₂O₃ at 3.4 times.", "The strongest bonds set the cubic forces' share, which says little of a loosely held atom.", "The carriers' medians are weighted by the heat that each mode carries, and that of the free path needn't be the product of the other two. These medians follow whichever modes still carry the heat, so more scattering can raise them.", "Branches are counted from the lowest at each wavevector.", "The phonons' mesh has 315 wavevectors, and a listed mode's share of the heat is that of all its equivalent wavevectors together. The modes nearest Γ also stand for the longer waves that the mesh misses, so their shares, and those of the lowest frequencies, depend on the mesh.", "Tunnelling between branches is in the conductivity, and is left out of the shares of the heat and of the medians.", "The heat capacity and the diffusivity too are the vibrations' alone.", "Wavevectors q are in the reciprocal axes of the conventional cell.", "The remaining notes are on the crystal's structure and ground state.", "In our tests on oxides of divalent Mn or Ni, the gap in r²SCAN with a U was mostly too narrow, by up to 1.8 eV.", "r²SCAN+U can choose the wrong magnetic order, or give one to a crystal that really has none."], "structure": {"cell": {"a": 5.277, "b": 5.607, "c": 9.194, "beta": 124.26}, "sites": [["Y", "4e", 0.2286, 0.0702, 0.7481], ["Ni", "2a", 0, 0, 0], ["Ti", "2d", 0.5, 0, 0.5], ["O", "4e", 0.1441, 0.1868, 0.4451], ["O", "4e", 0.256, 0.7047, 0.4388], ["O", "4e", 0.3707, 0.0422, 0.2562]], "relaxed_in": "r²SCAN+U (U = 2.4 eV on Ni and 1.4 eV on Ti)", "starting_structure": "a calculated one from the Alexandria database"}, "values": {"conductivity_W_per_m_K": 5.3, "conductivity_by_axis_W_per_m_K": {"a": 5.3, "b": 5.3, "c": 5.2}, "principal_conductivities_W_per_m_K": [5.1, 5.3, 5.6], "isotopically_pure_conductivity_W_per_m_K": 5.3, "conductivity_in_100_nm_grains_W_per_m_K": 3.6, "conductivity_by_axis_within_one_100_nm_grain_W_per_m_K": {"a": 3.5, "b": 3.5, "c": 3.5}, "frequency_below_which_heat_is_carried_in_100_nm_grains_cm-1": {"50%": 85, "90%": 259}, "percent_of_heat_by_the_lowest_three_branches_in_100_nm_grains": 64, "lattice_thermal_diffusivity_mm2_per_s": 1.8, "isochoric_heat_capacity_MJ_per_m3_K": 2.88, "heat_carriers": {"median_free_path_nm": 46, "median_speed_km_per_s": 3.5, "median_lifetime_ps": 10, "percent_of_heat_capacity_that_carries_half_the_heat": 0.39}, "frequency_below_which_heat_is_carried_cm-1": {"50%": 63, "90%": 203}, "percent_of_heat_by_frequency_cm-1": {"0 to 50": 26, "50 to 100": 51, "100 to 150": 8, "150 to 200": 5, "200 to 250": 4, "250 to 300": 2, "over 300": 4}, "percent_of_heat_by_branch": {"1": 23, "2": 24, "3": 29, "4": 3, "5": 1, "6": 1, "7 to 60": 18}, "modes_that_carry_the_most_heat": [{"branch": 3, "at": "q = (0, 1/7, 0)", "equivalent_wavevectors": 2, "frequency_cm-1": 63, "speed_km_per_s": 7.0, "lifetime_ps": 23, "percent_of_heat": 5.4}, {"branch": 3, "at": "q = (1/9, 0, 0)", "equivalent_wavevectors": 2, "frequency_cm-1": 61, "speed_km_per_s": 6.9, "lifetime_ps": 26, "percent_of_heat": 5.3}, {"branch": 3, "at": "q = (1/9, 0, −1/5)", "equivalent_wavevectors": 2, "frequency_cm-1": 58, "speed_km_per_s": 6.9, "lifetime_ps": 25, "percent_of_heat": 5.0}, {"branch": 3, "at": "q = (0, 1/7, 1/5)", "equivalent_wavevectors": 4, "frequency_cm-1": 91, "speed_km_per_s": 6.6, "lifetime_ps": 9.1, "percent_of_heat": 2.9}, {"branch": 2, "at": "q = (0, 1/7, 0)", "equivalent_wavevectors": 2, "frequency_cm-1": 38, "speed_km_per_s": 4.4, "lifetime_ps": 32, "percent_of_heat": 2.9}, {"branch": 3, "at": "q = (1/9, 1/7, −1/5)", "equivalent_wavevectors": 4, "frequency_cm-1": 85, "speed_km_per_s": 6.7, "lifetime_ps": 7.8, "percent_of_heat": 2.6}, {"branch": 3, "at": "q = (0, 0, 1/5)", "equivalent_wavevectors": 2, "frequency_cm-1": 60, "speed_km_per_s": 6.5, "lifetime_ps": 14, "percent_of_heat": 2.5}, {"branch": 1, "at": "q = (1/9, 1/7, 0)", "equivalent_wavevectors": 4, "frequency_cm-1": 45, "speed_km_per_s": 3.5, "lifetime_ps": 26, "percent_of_heat": 2.5}], "heat_capacity_weighted_anharmonic_linewidth_percent_of_frequency": 2.3, "cubic_forces_at_classical_thermal_displacements_percent_of_harmonic": 14, "four_phonon_percent_of_heat_carrying_phonons_scattering": 7, "tunnelling_percent_of_conductivity": 9}, "ground_state": {"method": "r²SCAN+U", "program": "dft", "energy_above_hull_meV_per_atom": 0, "magnetic_order": "antiferromagnetic"}, "notes_on_the_results": {"notes": ["The direction of the lowest principal value lies 11° from c.", "The conductivity would be 7% higher without four-phonon scattering, and unchanged in the relaxation-time approximation.", "Our own correction for the longest sound waves, which phono3py's mesh samples poorly, gives 19% of the conductivity.", "The grains' walls are taken to scatter every phonon. The conductivity in grains includes 0.50 W/(m K) of tunnelling, which was calculated again with the walls' scattering added to the modes' widths. The values by axis within one grain include tunnelling.", "Tunnelling isn't calculated again for the mean values without four-phonon scattering and with one isotope of each element, but is held at 0.50 W/(m K).", "By the fitted force constants, the lowest optical mode at Γ is 100 cm⁻¹, with 64% of its kinetic energy on Y, 19% on O and 12% on Ti; and the lowest mode of the waves that double the cell, at q = (0, 0, 1/2), is 80 cm⁻¹, moving the atoms mostly along a, with 52% of its kinetic energy on Y, 22% on O, 13% on Ni and 12% on Ti. A mode can be low because its atoms are heavy, so these shares needn't show which atom is held most loosely.", "A separate calculation of its harmonic spectrum, by frozen waves, found no imaginary mode at its own wavevectors."]}, "run_times": {"this_property": ["Drawing of randomly displaced supercells: 2 s on 4 vCPUs (AMD EPYC).", "r²SCAN+U single point, 40 runs (spin-polarised): from 40 s (120 atoms, 4 k-points) to 4.4 min (160 atoms, 4 k-points) on 16 vCPUs, summing to 57 min.", "PBEsol+U single point, 2 runs (40 atoms, spin-polarised): 21 s (24 k-points) and 34 s (96 k-points) on 16 vCPUs (Intel Xeon).", "PBEsol+U relaxation (40 atoms, 24 k-points, spin-polarised, 6 steps): 22 s on 16 vCPUs (Intel Xeon).", "PBEsol+U single point with band energies, 2 runs (40 atoms, 96 k-points, spin-polarised): 71 s (bands at 56 k-points) and 72 s (bands at 72 k-points) on 16 vCPUs (Intel Xeon).", "PBEsol+U DFPT permittivity and Born charges with their ground state (40 atoms, 24 k-points, further k-points of its own for the field's response, spin-polarised): 2.9 min on 16 vCPUs (Intel Xeon).", "phono3py and FourPhonon, phonon Boltzmann transport with three-phonon scattering and randomly sampled four-phonon processes, after a fit of force constants to given forces (20 atoms, 315 three-phonon q-points): 5.3 min on 16 vCPUs (AMD EPYC).", "Together these used 18 vCPU-hours."]}}